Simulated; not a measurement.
{"formula": "MnGe2I6", "space_group": "P-31m", "property": "magnetocrystalline anisotropy and orbital moments", "method": {"name": "r²SCAN with spin–orbit coupling, in the projected form, by second variation", "program": "dft", "known_error": "On insulators with first-row d³ or high-spin d⁵ ions in our tests, it missed the measured anisotropy by up to 0.35 meV per magnetic atom. On eight of those in the DFT code, second variation missed by up to 0.13 meV, which was half of that crystal's measured value, and gave the wrong sign for one with a tiny anisotropy. r²SCAN has no unique form for spins that can tilt. On 60 random magnets with small cells, in the DFT code but with older PAW data and coarser k-meshes, the spin–orbit part in its multicollinear form, which we trust less, differed from the projected form's by a median of 21%, and had the other sign for 6. In the projected form, second variation came within 10% of self-consistent runs for 56 of the 58 of those that had both."}, "notes": ["In the calculated order, spins are opposed in all of the Mn–Mn pairs at 6.87 Å and in none at 7.28 Å. The real crystal's pattern can be another.", "Spin–orbit coupling is added to the collinear state by second variation. In r²SCAN the spin moments within atomic spheres are Mn ±4.56 μB. This calculation leaves out the U, so its moments and gap differ from the ground state's. Without spin–orbit coupling, and on a rough k-mesh, the gap is about 2.6 eV.", "The anisotropy is for 0 K, and includes the dipolar energy. We haven't tested the orbital moments against measurements.", "The remaining notes are on the crystal's structure and ground state.", "In our tests on five chlorides and bromides, the gap in r²SCAN with a U was up to 1.5 eV too narrow.", "With spin–orbit coupling a gap in r²SCAN+U+rVV10 is usually too narrow, so it needn't be nearer the real one than the gap without.", "r²SCAN+U+rVV10 can choose the wrong magnetic order, or give one to a crystal that really has none."], "caution": "Some of these results are doubtful; see the notes after them.", "values": {"anisotropy_constant_MJ_per_m3": -0.021, "anisotropy_energy_meV_per_magnetic_atom": -0.042, "easy_plane_at_right_angles_to": "c", "direction_is_clear_of_the_known_error": false, "orbital_moments_μB": {"spins along c": {"Mn": 0.03}, "spins along [1 −1 0]": {"Mn": 0.03}}}, "structure": {"cell": {"a": 7.283, "c": 6.867}, "sites": [["Mn", "1a", 0, 0, 0], ["Ge", "2c", "1/3", "2/3", 0], ["I", "6k", 0.3257, 0, 0.2493]], "relaxed_in": "r²SCAN+U+rVV10 (U = 1.7 eV on Mn)", "starting_structure": "a calculated one from the Alexandria database"}, "ground_state": {"method": "r²SCAN+U+rVV10", "program": "dft", "energy_above_hull_meV_per_atom": 1, "magnetic_order": "antiferromagnetic"}, "notes_on_the_results": {"notes": ["The spins come out lying in the plane at right angles to c. Along c they cost 0.042 meV per magnetic atom more, so K = −0.0214 MJ/m³, to within about 0.0010 from the k-points and their smearing. K is less than semilocal functionals usually miss by in an insulator, so which direction is easier isn't settled.", "In meV per magnetic atom, the energy along [1 −1 0] less that along c is made of −0.0125 from spin–orbit coupling in second variation and −0.0296 from the dipolar fields between the atoms (without a sample's shape). Half the change in each element's spin–orbit energy is Mn +0.0103, Ge +0.0019, I −0.0164. That splits what two elements cause together equally between them, and would add up to the first part if second order were exact. Here the shares add up to −0.0042, which is far from it, so they are at best a rough guide to which element causes the anisotropy.", "Orbital moments are means over a site's atoms, projected on orthogonalised (Löwdin) atomic orbitals, in second variation, and positive where parallel to the atom's spin.", "The dipolar part is summed over the spin density of the run without spin–orbit coupling. It leaves out each atom's field on itself, taking an atom to be all the points that lie nearest to it. With touching spheres as the atoms, it would be −0.0297 meV per magnetic atom, in place of −0.0296.", "In its projected form, r²SCAN sees the spin density only along the direction that is being tested, so a tilt of the spins away from that direction has no exchange field.", "By the DFT code's own check, second variation's spin–orbit part may be off even in sign, through terms of higher order in the coupling or too coarse a k-mesh.", "The finest k-mesh has 256 points, with a smearing of 0.05 eV. The directions are compared by their free energies at that smearing. The PAW data and the cutoff, of 528 eV, are the defaults of the DFT code.", "The remaining notes are on the crystal's structure and ground state.", "The ground state's band edges weren't searched for again with spin–orbit coupling, so its gap with that may be too wide."]}, "run_times": {"this_property": ["r²SCAN single point (18 atoms, 32 k-points, spin-polarised): 10 s on 8 vCPUs (Intel Xeon).", "NumPy and SciPy, dipolar sum over the spin density: 8 s on 8 vCPUs (Intel Xeon).", "r²SCAN single point with force-theorem magnetic anisotropy, continued from the converged state, 2 runs (18 atoms, 32 k-points, spin-polarised): 47 s and 1.9 min (256-point k-mesh for the non-self-consistent bands) on 8 vCPUs (Intel Xeon).", "Together these used 23 vCPU-minutes."]}}